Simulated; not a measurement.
{"formula": "HoPdTl", "space_group": "P-62m", "property": "electron–phonon coupling and superconductivity", "method": {"name": "An attempt at harmonic phonons and their coupling to the electrons by linear response in r²SCAN, without spin–orbit coupling, and then at the isotropic Eliashberg equations, with an assumed μ* of 0.13, the conventional value (arXiv:cond-mat/9604124), which we take at the phonons' root mean square energy", "program": "our DFT code"}, "notes": ["The 4f moments of Ho, which would break the pairs and could remove any transition, are left out. Spin–orbit coupling is left out, which may matter with Tl.", "The remaining notes are on the crystal's structure and ground state.", "Ho is calculated as trivalent, with its 4f electrons held in the core, so their moment and levels are left out. Its PAW file is pslibrary's, regenerated with an added f projector that was set by agreement with VASP.", "The ground state's values with spin–orbit coupling are our DFT code's without it, plus the changes that VASP finds in r²SCAN, since our DFT code can't add it with our PAW files that hold 4f electrons in the core."], "caution": "Some of these results are doubtful; see the notes after them.", "structure": {"cell": {"a": 7.804, "c": 3.706}, "sites": [["Ho", "3f", 0.4017, 0, 0], ["Pd", "1a", 0, 0, 0], ["Pd", "2d", "1/3", "2/3", 0.5], ["Tl", "3g", 0.7302, 0, 0.5]], "relaxed_in": "r²SCAN", "starting_structure": "a measured one from the Crystallography Open Database"}, "values": {"electron_phonon_coupling_lambda": null, "superconducting_temperature_without_4f_moments_K": null}, "ground_state": {"method": "r²SCAN", "program": "our DFT code", "energy_above_hull_meV_per_atom": 0, "magnetic_order_without_4f_moments": "none"}, "notes_on_the_results": {"notes": ["No value is given. Its Fermi surface has features that are too fine for the mesh. There were 2 runs, in which the phonons' mesh, the k-points and the Fermi surface's mesh stood for supercells of the following widths. At 11, 33 and 88 Å, the Fermi surface wasn't well resolved, and λ was 0.49. At 11, 33 and 132 Å, the same happened. No larger mesh was tried, by our limits on a calculation's memory and time.", "The run's numbers follow all the same. They may be far off.", "Our DFT code relaxed the crystal again in r²SCAN, where its volume is 0.2% smaller. Linear response gave its harmonic phonons and their coupling to the electrons, on a mesh that stands for a supercell 11 Å wide. The electrons' smearing of 0.4 eV, with which the phonons were calculated, can hide a weak charge-density wave. For the sums over the Fermi surface, the phonons and their coupling were interpolated onto a much denser mesh.", "Coupling: λ = 0.49, with 0.67 states per eV per atom at r²SCAN's Fermi level. The phonons that couple have a logarithmic mean of 8.5 meV and a root mean square of 10.0 meV, so λ⟨ω²⟩ = 49 meV². That product goes inversely as the mass of the atoms that move, so it weighs light atoms most, and compares the strength of scattering only between crystals of like masses. The highest phonon is 19.8 meV.", "Phonons under 8.9 meV give half of λ. By wavevector, the 33% of the zone that couples most strongly gives half. The three lowest of the 27 branches give 24%. By the atoms that move, Ho gives 0.18, Pd gives 0.12 and Tl gives 0.19.", "Transition: the isotropic Eliashberg equations give 0.58 K with an assumed repulsion of μ* = 0.13 at the phonons' root mean square energy, 1.0 K with 0.10 and 0.29 K with 0.16. McMillan's formula gives 0.66 K, and Allen and Dynes's 0.67 K.", "The anisotropic equations, which let the gap vary over the Fermi surface as it can in a clean crystal, and follow the density of states away from the Fermi level, give 0.85 K. At a quarter of that temperature, the middle 90% of the states at the Fermi level have gaps of 0.093 to 0.147 meV, a spread of 44% of their mean. With a transition under 1 K, that spread is unsure, and isn't among the values.", "The coupling makes the electrons 1 + λ = 1.49 times as heavy, and with that their heat capacity over the temperature is γ = 7.06 mJ/(mol K²) per formula unit. The bands alone give a plasma energy of E = 3.6 eV and a Fermi speed of v = 0.40 × 10⁶ m/s, in the mean over directions. Without defects, the London penetration depth is then ħc√(1 + λ)/E = 66 nm. Mitrović's fit gives a superconducting gap of Δ = 0.0877 meV for the isotropic transition, and so a coherence length of ħv/(πΔ(1 + λ)) = 647 nm.", "With an eighth of the points on the mesh for the Fermi surface, λ comes out within 1%, and the transition within 0.1 K. The density of states on the mesh for the Fermi surface is 10% below the converged one, so λ is probably about as much too low. The figure that is given for the states at the Fermi level is the converged one, and not the mesh's. These numbers are from the run at 11, 33 and 132 Å. At q = (0, 0, 0.5) and q = (0.5, 0, 0.5) in the reciprocal axes of the cell that is given, where a distortion would double the primitive cell, the phonons are merely interpolated, so an instability there could be missed.", "The remaining notes are on the crystal's structure and ground state.", "Learned potentials relaxed some other structures of this formula and put them higher, and DFT didn't calculate them, so one may still be lower."], "on_the_method": {"known_error": "In our tests on 39 superconductors it gave 0.3 to 5.5 times the measured transition temperature, and typically 1.3 times, on 20 its λ was typically 1.5 times the value inferred from experiment, and a few metals that hardly superconduct, or don't, got transitions of up to 12 K, but no crystal in those tests has 4f moments. Those runs had passed the checks that this one failed."}}, "run_times": {"this_property": ["Our DFT code, r²SCAN single point, 2 runs (9 atoms): 14 s (54 k-points) and 32 s (686 k-points) on 4 vCPUs (Intel Xeon).", "Our DFT code, r²SCAN relaxation (9 atoms, 250 k-points, 5 steps): 28 s on 4 vCPUs (Intel Xeon).", "Our DFT code, r²SCAN DFPT electron–phonon coupling with its ground state, Boltzmann resistivity and Eliashberg equations, 2 runs (9 atoms, 324 k-points, 12-point q-mesh): 17 min (6,144-point fine k- and q-mesh) and 20 min (20,736-point fine k- and q-mesh) on 60 vCPUs (Intel Xeon).", "Together these used 37 vCPU-hours."]}}